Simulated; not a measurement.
{"formula": "Ba2La2MnW2O12", "space_group": "R-3m", "property": "dielectric response", "method": {"name": "r²SCAN+U (U = 1.7 eV on Mn and 3 eV on W) finite displacements for the vibrations and the Born charges, by forces and Berry phases, and HSE06 perturbation theory for the electronic permittivity, at 0 K, in its magnetic order and averaged over that order's domains", "program": "dft", "known_error": "In our tests of this method on magnetic insulators in which HSE06 gave a value, most of them with a U, the electronic permittivity was typically 5% from the measured one (12 crystals, whose mean errors reached 10%), and the static one typically 7% (15, many measured at room temperature, whose mean errors reached 21%)."}, "notes": ["The indices and the reflectance, at normal incidence, hold well below the gap and above the vibrations, and the polarisability is by Clausius and Mossotti's relation. A single permittivity is a mean over directions, and the single index and the reflectance follow from the mean electronic permittivity. The principal indices are listed lowest first, and the birefringence is their spread.", "Tensors have x along a and y in the plane of a and b, and a Born tensor is that of the atom at its site's listed position, with a row for each direction of the field. An element's sites are numbered in the structure's order.", "The listed frequencies are harmonic, at Γ and transverse, with each degenerate set given once, and a negative one is imaginary. Stability away from Γ wasn't calculated.", "The values leave out spin–orbit coupling.", "The remaining notes are on the crystal's structure and ground state.", "In our tests on oxides of divalent Mn or Ni, the gap in r²SCAN with a U was mostly too narrow, by up to 1.8 eV.", "r²SCAN+U can choose the wrong magnetic order, or give one to a crystal that really has none."], "caution": "Some of these results are doubtful; see the notes after them.", "values": {"static_permittivity": null, "electronic_permittivity": 4.54, "ionic_permittivity": null, "refractive_index": 2.13, "principal_refractive_indices": [2.061, 2.166, 2.166], "birefringence": 0.105, "reflectance_below_the_gap": 0.131, "electronic_polarisability_Å3_per_formula_unit": 33.4, "static_permittivity_tensor": null, "electronic_permittivity_tensor": [[4.69, 0, 0], [0, 4.69, 0], [0, 0, 4.25]], "born_charges_e": [{"site": "Ba", "mean": 3.17, "tensor": [[3.01, 0, 0], [0, 3.01, 0], [0, 0, 3.48]]}, {"site": "La", "mean": 4.12, "tensor": [[4.37, 0, 0], [0, 4.37, 0], [0, 0, 3.63]]}, {"site": "Mn", "mean": 2.6, "tensor": [[3.07, 0, 0], [0, 3.07, 0], [0, 0, 1.66]]}, {"site": "W", "mean": 6.57, "tensor": [[7.0, 0, 0], [0, 7.0, 0], [0, 0, 5.72]]}, {"site": "O1", "mean": -2.56, "tensor": [[-3.0, 0.48, -0.62], [0.48, -2.44, 0.36], [-0.51, 0.3, -2.25]]}, {"site": "O2", "mean": -2.49, "tensor": [[-3.03, 0.76, -0.58], [0.76, -2.15, 0.34], [-0.97, 0.56, -2.3]]}], "infrared_active_frequencies_cm-1": [-40, 83, 98, 127, 133, 221, 223, 247, 267, 284, 402, 457, 612, 629, 681, 838], "permittivity_that_each_adds": null, "other_optical_frequencies_cm-1": [-198, -125, -68, 63, 91, 99, 99, 129, 160, 178, 196, 238, 299, 406, 420, 440, 541, 673, 730, 845], "highest_polar_longitudinal_frequency_cm-1": 851}, "structure": {"cell": {"a": 5.719, "c": 27.394}, "sites": [["Ba", "6c", 0, 0, 0.1336], ["La", "6c", 0, 0, 0.2942], ["Mn", "3a", 0, 0, 0], ["W", "6c", 0, 0, 0.4202], ["O", "18h", 0.1517, 0.8483, 0.6277], ["O", "18h", 0.1655, 0.8345, 0.4513]], "relaxed_in": "r²SCAN+U (U = 1.7 eV on Mn and 3 eV on W)", "starting_structure": "a calculated one from the Materials Project"}, "ground_state": {"method": "r²SCAN+U", "program": "dft", "energy_above_hull_meV_per_atom": 41, "magnetic_order": "antiferromagnetic"}, "notes_on_the_results": {"notes": ["Perturbation theory here doesn't take r²SCAN with spin, so the electronic permittivity is HSE06's, on the same structure. The field's k-mesh was a little too coarse. So HSE06's response is corrected by half of the change that PBEsol+U shows from that mesh to a converged one, since HSE06's electronic permittivity changed by about that share in our tests. Uncorrected, the mean electronic permittivity is 4.50.", "The static permittivity is too unsure to count as a result. A vibration at Γ is imaginary, at 198i cm⁻¹, so in r²SCAN+U the crystal would distort, unless zero-point motion or heat holds it. The ions' response holds only at a minimum. Moving the atoms along the vibration at 198i cm⁻¹ would lower the space group to R-3. From the electrons and the real vibrations alone, the static permittivity would be 21.4 in the plane of a and b and 25.2 along c, with a mean of 22.7.", "The lowest optical vibration's kinetic energy is 100% O, and the highest one's 99% O.", "By site, the lowest vibration's kinetic energy is 92% O1.", "The structure's symmetry forbids piezoelectricity.", "For comparison, the crystal was relaxed again and calculated wholly in PBEsol, with a U of 3.9 eV on Mn and 6.2 eV on W. Its volume there is 0.6% larger, and its space group is C2/m. That gives a mean electronic permittivity of 4.98 and no firm static one, with the lowest vibration at 41i cm⁻¹. That relaxation, and any run in PBEsol with phonons or Berry phases, count in this record's times, but not in its values."]}, "run_times": {"this_property": ["r²SCAN+U finite-difference Γ-point phonons with their ground state (38 atoms, 36 k-points, spin-polarised): 72 min on 16 vCPUs (AMD EPYC).", "r²SCAN+U single point with Berry-phase polarisation, 35 runs (38 atoms, 75 k-points, spin-polarised): 3.6 to 10 min each on 16 vCPUs (AMD EPYC), summing to 4.1 h.", "HSE06 single point (38 atoms, 9 k-points, spin-polarised): 61 s on 16 vCPUs (AMD EPYC).", "HSE06 DFPT permittivity and Born charges with their ground state (38 atoms, 9 k-points, spin-polarised): 56 min on 32 vCPUs (Intel Xeon).", "PBEsol+U single point (38 atoms, 16 k-points, spin-polarised): 37 s on 4 vCPUs (AMD EPYC).", "PBEsol+U single point, 2 runs (38 atoms, 80 k-points, spin-polarised): 22 to 23 s each on 16 vCPUs (AMD EPYC).", "PBEsol+U single point with band energies, 5 runs (38 atoms, 80 k-points, spin-polarised): from 22 s (bands at 10 k-points) to 57 s (bands at 63 k-points) on 16 vCPUs (AMD EPYC), summing to 3.4 min.", "PBEsol+U DFPT permittivity and Born charges with their ground state (38 atoms, 9 k-points, spin-polarised): 2.9 min on 16 vCPUs (AMD EPYC).", "PBEsol+U DFPT permittivity and Born charges with their ground state (38 atoms, 36 k-points, 48-point k-mesh for the field's response in a reduced basis, spin-polarised): 10 min on 32 vCPUs (AMD EPYC).", "PBEsol+U relaxation (38 atoms, 16 k-points, spin-polarised, 10 steps): 23 s on 16 vCPUs (AMD EPYC).", "PBEsol+U DFPT Γ-point phonons, permittivity and Born charges with their ground state (38 atoms, 36 k-points, 48-point k-mesh for the field's response in a reduced basis, spin-polarised): 79 min on 32 vCPUs (AMD EPYC).", "Together these used 165 vCPU-hours."]}}